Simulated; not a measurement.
{"material": "amorphous SiO₂/largely crystalline HfO₂ with an oxide layer of 50% Dy and 50% Ra, at 3.6×10¹⁴ cations/cm²", "family": "thinner and thicker dipole layers between amorphous silica and largely crystalline hafnia", "design": {"dopant": "Ra", "codopant": "Dy", "share": 50, "cations": 4}, "added_cations_1e14_per_cm2": {"Dy": 1.81, "Ra": 1.81}, "method": "Learned potentials made this structure. NEP89 quenched the two films, and PET-MAD relaxed them, and then, with every mass set to 25 u, melted the middle of the stack at 5000 K, held it at 3200 K for 4.5 ps, cooled it to 1400 K in 9 ps and then to 100 K, and relaxed it. r²SCAN in our DFT code at 500 eV (PAW, Γ point, dipole correction) then relaxed it for up to 12 steps, towards 0.12 eV/Å. Atoms tagged 0 stayed where the potentials put them, and those tagged 2 moved as one body. The undoped stacks' and crystalline oxides' values were calculated beforehand in our DFT code, with the same PAW files. A threshold shift is the vacuum step of a blank, which is the same stack with a layer of HfO₂, less this stack's. The learned potential is poor for open 4f shells, so it melted Y in place of Dy, and only the DFT relaxation tells the two apart. There Dy is trivalent, with its 4f electrons held in the core, so their levels are left out of the gap. The blank's layer has as many cations as this one. What HSE06 adds to the blank is taken from a blank with eight. No cell was tested for whether bonds still join the silica to the hafnia.", "check_against_measurements": "At this dose the method failed its check. With La, Al and Y, mean shifts from the blank were 0.165 V off, where predicting no shift gives 0.166, though the three came out in the measured order. From the stack with no layer, which wasn't the check's zero, they were 0.05 V off. The measured values were interpolated or scaled from other doses, and the other elements and quantities are unchecked at this one. Measured with Dy alone, in other stacks: about −0.25 V from a 1 nm cap, of which an unknown share reached the interface (Van Elshocht et al., Journal of Vacuum Science and Technology B 27, 209, 2009). No measured shift was compared for Ra.", "limits": "There is no silicon channel, gate metal or fixed charge, and the layer was put at the interface by hand. The potentials have no explicit long-range electrostatics. PET-MAD's energies favour large dipoles more than r²SCAN's do, so it probably exaggerates differences between layers. The slab's free faces can set its gap. The melt's height is fixed by an assumed volume for each oxide, which the added thickness mostly repeats.", "note": "This is one small glass. Its step scatters from glass to glass by 0.6 to 1.2 V, depending on the layer, so only the mean of many is a prediction. A state's shares are as our DFT code divides it among the atoms, and another division would give other shares.", "caution": "Some of these results are doubtful; see the notes after them.", "zero_of_the_shifts": "The blank only adds HfO₂ to HfO₂, which should shift nothing, yet its vacuum step lies 0.21 ± 0.05 V from that of the stack with no layer, for an unknown cause. So the zero of these shifts is unsure by about that much, and those from the blank were mostly more negative than the measured ones.", "threshold_shift_of_all_cells_V": {"mean": -0.518, "standard_error": 0.079, "cells": 128, "mean_from_the_stack_with_no_layer": -0.305}, "r2SCAN": {"vacuum_step_hafnia_less_silica_eV": -0.57, "slab_gap_eV": 3.764, "highest_filled_state_shares": {"Si": 0.0, "O": 0.95, "Hf": 0.05, "Dy": 0.0, "Ra": 0.0}, "lowest_empty_state_shares": {"Si": 0.04, "O": 0.49, "Hf": 0.05, "Dy": 0.39, "Ra": 0.03}, "threshold_shift_V": -1.237, "largest_force_left_eV_per_angstrom": 0.095, "dopants": {"Dy": {"effective_coordination_number": 3.89, "oxygen_bond_angstrom": 2.184, "share_of_its_oxygens_on_Si": 0.5, "share_of_its_oxygens_on_Hf": 0.5}, "Ra": {"effective_coordination_number": 5.25, "oxygen_bond_angstrom": 2.773, "share_of_its_oxygens_on_Si": 0.42, "share_of_its_oxygens_on_Hf": 0.67}}, "Si_O_Si_bridges": 45, "oxygens_on_one_Si": 6, "O_O_bonds": 0}, "structure_from_the_learned_potentials": {"cell_angstrom": [10.5, 10.5, 28.0], "elements": "Si O O Si O O Si O O O O O O O O O O O Si Si O Si O O O O Si Si O O Si O O Si Si O Si O Si Si O O O O Si Si O O O O O O O Si Si O O O Si Si Si O O Si O O O Si O O O Si O Hf Hf O Hf O O O Hf O O Hf O O O O O O Hf Hf Hf O O O O Hf O Hf Hf O O Hf Hf O O Hf O Hf Hf O Hf O Hf O Hf O O O O O Hf O O Hf O O O Hf O O O O O O O O O O O Hf O Hf Dy O Ra O O O O Ra Dy", "tags": "110110010111001001101111011001000100010100000111100100100011011010001010111222122112212221121211222211121221122221121111221122121121211221221112111111111", "positions_angstrom": [[4.96, 9.042, 13.143], [3.329, 6.86, 9.708], [6.627, 9.704, 5.405], [9.324, 1.972, 11.953], [7.206, 6.543, 12.071], [6.718, 4.893, 7.599], [4.509, 2.993, 8.312], [5.892, 2.907, 9.16], [7.6, 8.615, 7.697], [0.112, 1.004, 12.199], [5.774, 7.075, 9.893], [6.882, 9.544, 10.214], [5.556, 5.339, 5.262], [1.045, 4.351, 5.922], [4.156, 9.452, 9.714], [8.348, 3.036, 8.262], [1.243, 9.675, 5.536], [7.358, 4.822, 10.138], [0.629, 6.363, 11.174], [0.204, 8.68, 6.312], [4.428, 8.082, 11.866], [7.349, 10.027, 11.692], [8.892, 2.702, 13.329], [0.677, 7.706, 10.243], [4.457, 6.346, 7.381], [7.965, 1.016, 11.769], [4.433, 7.93, 10.225], [7.862, 9.688, 6.482], [9.864, 2.401, 6.225], [0.639, 4.972, 10.278], [4.021, 10.445, 8.421], [7.293, 3.114, 5.814], [2.915, 6.08, 5.288], [0.591, 3.376, 9.886], [3.371, 5.82, 8.444], [4.822, 3.277, 6.732], [7.117, 3.914, 8.842], [9.301, 9.613, 9.726], [1.555, 5.878, 6.178], [7.12, 6.379, 10.466], [3.652, 4.265, 8.861], [3.831, 10.454, 5.301], [1.917, 5.953, 7.759], [3.85, 1.557, 8.511], [6.113, 4.17, 6.26], [1.535, 0.935, 11.306], [8.281, 7.248, 9.756], [9.782, 6.54, 12.1], [5.97, 10.238, 12.644], [1.891, 1.73, 6.154], [5.171, 9.845, 7.44], [1.687, 2.428, 10.622], [8.015, 0.734, 6.97], [0.844, 2.901, 6.658], [8.501, 7.316, 12.716], [9.223, 9.119, 5.804], [2.683, 10.059, 7.586], [0.941, 3.118, 8.272], [0.349, 9.121, 9.521], [7.996, 8.768, 9.264], [2.395, 0.167, 6.099], [1.821, 6.312, 12.25], [3.598, 9.138, 14.0], [8.362, 2.306, 6.791], [1.275, 10.305, 10.123], [4.749, 7.971, 5.382], [0.517, 7.113, 5.92], [4.431, 6.442, 5.767], [8.326, 8.908, 12.325], [0.293, 8.938, 7.919], [9.673, 2.847, 10.612], [5.069, 9.499, 5.841], [5.53, 8.628, 16.772], [6.713, 2.411, 18.552], [8.868, 0.379, 16.912], [3.757, 9.097, 20.919], [4.874, 7.349, 21.208], [6.239, 0.346, 22.68], [2.887, 6.025, 18.261], [3.755, 5.603, 20.92], [4.872, 0.348, 21.205], [4.987, 3.54, 19.151], [7.598, 0.584, 18.517], [7.538, 9.092, 22.309], [3.757, 2.1, 20.918], [0.302, 7.402, 19.105], [9.007, 5.595, 20.92], [6.283, 2.092, 20.722], [8.682, 0.342, 22.731], [5.785, 3.421, 14.438], [7.164, 8.283, 15.511], [2.289, 9.096, 22.313], [1.144, 5.342, 18.642], [3.433, 3.85, 22.732], [5.197, 7.439, 19.005], [5.426, 2.374, 17.026], [8.682, 3.84, 22.729], [4.872, 3.851, 21.206], [8.687, 7.344, 22.737], [7.534, 2.091, 22.306], [3.724, 2.155, 18.204], [3.159, 2.735, 16.229], [2.193, 3.446, 18.555], [2.286, 2.098, 22.308], [4.02, 7.135, 17.181], [0.99, 3.848, 22.682], [9.009, 9.092, 20.919], [1.298, 9.337, 18.544], [2.684, 8.608, 17.35], [10.126, 7.344, 21.211], [10.122, 3.843, 21.206], [1.038, 9.087, 20.728], [7.537, 5.593, 22.309], [10.27, 0.308, 19.091], [6.315, 9.302, 18.595], [3.438, 7.35, 22.739], [0.645, 2.092, 18.558], [5.818, 7.995, 14.022], [7.924, 2.073, 16.287], [7.955, 9.027, 17.316], [6.285, 9.09, 20.724], [6.245, 7.344, 22.682], [4.63, 4.038, 15.857], [0.0, 1.629, 16.726], [6.24, 3.847, 22.68], [2.286, 5.599, 22.312], [5.024, 0.414, 19.002], [1.033, 2.092, 20.724], [10.472, 5.857, 17.082], [9.344, 7.483, 17.678], [6.284, 5.594, 20.724], [10.426, 9.173, 17.058], [1.035, 5.592, 20.726], [10.242, 3.818, 19.103], [7.88, 10.184, 15.11], [3.433, 0.35, 22.73], [9.006, 2.091, 20.916], [2.261, 0.712, 18.35], [0.995, 7.343, 22.687], [0.991, 0.348, 22.681], [7.965, 7.301, 19.143], [6.714, 5.829, 18.616], [7.743, 6.579, 16.68], [10.123, 0.342, 21.206], [7.13, 1.696, 14.327], [3.609, 5.887, 15.371], [8.941, 4.498, 15.52], [7.662, 4.109, 18.402], [5.426, 5.455, 17.086], [2.681, 0.634, 12.325], [8.521, 7.227, 14.312], [2.045, 0.716, 14.793], [3.243, 6.946, 13.579]]}, "structure_after_r2SCAN": {"cell_angstrom": [10.5, 10.5, 28.0], "elements": "Si O O Si O O Si O O O O O O O O O O O Si Si O Si O O O O Si Si O O Si O O Si Si O Si O Si Si O O O O Si Si O O O O O O O Si Si O O O Si Si Si O O Si O O O Si O O O Si O Hf Hf O Hf O O O Hf O O Hf O O O O O O Hf Hf Hf O O O O Hf O Hf Hf O O Hf Hf O O Hf O Hf Hf O Hf O Hf O Hf O O O O O Hf O O Hf O O O Hf O O O O O O O O O O O Hf O Hf Dy O Ra O O O O Ra Dy", "tags": "110110010111001001101111011001000100010100000111100100100011011010001010111222122112212221121211222211121221122221121111221122121121211221221112111111111", "positions_angstrom": [[5.075, 8.994, 13.131], [3.354, 6.848, 9.71], [6.627, 9.704, 5.405], [9.416, 1.944, 11.933], [7.237, 6.557, 12.022], [6.718, 4.893, 7.599], [4.509, 2.993, 8.312], [5.891, 2.912, 9.154], [7.6, 8.615, 7.697], [0.215, 1.001, 12.187], [5.797, 7.06, 9.849], [6.916, 9.525, 10.204], [5.556, 5.339, 5.262], [1.045, 4.351, 5.922], [4.171, 9.436, 9.698], [8.348, 3.036, 8.262], [1.243, 9.675, 5.536], [7.378, 4.817, 10.128], [0.682, 6.354, 11.118], [0.204, 8.68, 6.312], [4.492, 8.056, 11.852], [7.431, 10.005, 11.674], [8.976, 2.689, 13.287], [0.732, 7.712, 10.207], [4.457, 6.346, 7.381], [8.066, 0.982, 11.732], [4.466, 7.92, 10.215], [7.862, 9.688, 6.482], [9.864, 2.401, 6.225], [0.737, 4.962, 10.234], [4.021, 10.445, 8.421], [7.293, 3.114, 5.814], [2.915, 6.08, 5.288], [0.66, 3.363, 9.889], [3.371, 5.82, 8.444], [4.822, 3.277, 6.732], [7.117, 3.914, 8.842], [9.33, 9.612, 9.714], [1.555, 5.878, 6.178], [7.148, 6.379, 10.427], [3.652, 4.265, 8.861], [3.831, 10.454, 5.301], [1.917, 5.953, 7.759], [3.85, 1.557, 8.511], [6.113, 4.17, 6.26], [1.63, 0.925, 11.293], [8.31, 7.231, 9.697], [9.79, 6.476, 11.949], [6.061, 10.208, 12.62], [1.891, 1.73, 6.154], [5.171, 9.845, 7.44], [1.771, 2.421, 10.602], [8.015, 0.734, 6.97], [0.844, 2.901, 6.658], [8.573, 7.279, 12.638], [9.223, 9.119, 5.804], [2.683, 10.059, 7.586], [0.941, 3.118, 8.272], [0.383, 9.132, 9.518], [8.029, 8.763, 9.254], [2.395, 0.167, 6.099], [1.836, 6.32, 12.232], [3.734, 9.096, 14.007], [8.362, 2.306, 6.791], [1.314, 10.318, 10.09], [4.749, 7.971, 5.382], [0.517, 7.113, 5.92], [4.431, 6.442, 5.767], [8.425, 8.876, 12.26], [0.293, 8.938, 7.919], [9.748, 2.835, 10.597], [5.069, 9.499, 5.841], [5.77, 8.639, 16.667], [6.963, 2.377, 18.362], [9.101, 0.355, 16.781], [4.052, 9.078, 20.768], [5.17, 7.329, 21.057], [6.535, 0.326, 22.529], [3.16, 6.05, 18.194], [4.051, 5.583, 20.768], [5.167, 0.328, 21.054], [5.253, 3.489, 18.992], [7.873, 0.553, 18.406], [7.833, 9.072, 22.157], [4.052, 2.08, 20.766], [0.578, 7.402, 18.948], [9.303, 5.575, 20.768], [6.579, 2.072, 20.57], [8.977, 0.322, 22.579], [6.02, 3.477, 14.295], [7.378, 8.254, 15.419], [2.584, 9.076, 22.161], [1.411, 5.341, 18.486], [3.728, 3.83, 22.58], [5.497, 7.411, 18.86], [5.65, 2.371, 16.842], [8.977, 3.821, 22.578], [5.167, 3.831, 21.054], [8.982, 7.324, 22.585], [7.83, 2.071, 22.155], [3.962, 2.153, 18.023], [3.382, 2.721, 16.048], [2.45, 3.447, 18.363], [2.582, 2.078, 22.156], [4.28, 7.106, 17.062], [1.286, 3.829, 22.53], [9.304, 9.072, 20.768], [1.561, 9.32, 18.384], [2.934, 8.583, 17.189], [10.421, 7.324, 21.06], [10.417, 3.823, 21.055], [1.333, 9.067, 20.577], [7.832, 5.573, 22.157], [10.55, 0.286, 18.937], [6.585, 9.3, 18.466], [3.734, 7.331, 22.587], [0.899, 2.084, 18.415], [5.984, 7.962, 13.962], [8.086, 2.02, 16.213], [8.221, 8.999, 17.194], [6.58, 9.07, 20.573], [6.54, 7.324, 22.531], [4.851, 4.039, 15.706], [0.192, 1.666, 16.594], [6.536, 3.827, 22.529], [2.582, 5.579, 22.16], [5.306, 0.4, 18.847], [1.329, 2.072, 20.572], [10.779, 5.876, 16.908], [9.626, 7.465, 17.52], [6.58, 5.574, 20.572], [10.703, 9.18, 16.871], [1.33, 5.572, 20.575], [10.521, 3.815, 18.953], [8.089, 10.154, 15.001], [3.728, 0.33, 22.579], [9.302, 2.071, 20.765], [2.508, 0.701, 18.132], [1.29, 7.323, 22.536], [1.286, 0.328, 22.53], [8.3, 7.246, 19.021], [7.005, 5.819, 18.451], [7.974, 6.561, 16.59], [10.418, 0.323, 21.055], [7.246, 1.681, 14.264], [3.795, 5.881, 15.282], [9.18, 4.407, 15.48], [7.915, 4.076, 18.246], [5.664, 5.433, 16.948], [2.799, 0.594, 12.266], [8.7, 7.174, 14.219], [2.159, 0.62, 14.837], [3.261, 6.969, 13.571]]}, "notes_on_the_results": {"known_limit": "Where our DFT code holds a lanthanide's 4f shell in the core, it uses pslibrary's PAW files with an added f projector. That projector was set by agreement with VASP, so a repeat in VASP isn't wholly independent. "}, "run_times": ["melt and quench of 2 cells with the learned potential PET-MAD, 64 runs (153 atoms): 2,595 to 5,361 s each on 4 vCPUs (AMD EPYC, Intel Xeon).", "r²SCAN relaxation in our DFT code, 128 runs (153 atoms): 208 to 2,687 s each on 16 vCPUs (AMD EPYC, Intel Xeon).", "HSE06 single point in our DFT code, 4 runs (153 atoms): 413 to 945 s each on 16 vCPUs (AMD EPYC, Intel Xeon)."]}